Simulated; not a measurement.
{"material": "TiCu₂Al on CdS(000-1)", "family": "metallic compounds on III–V and II–VI semiconductors", "design": {"semiconductor": "CdS", "face": "(000-1)", "contact": "TiCu2Al"}, "name": "TiCu₂Al on CdS(000-1)", "semiconductor": "CdS", "semiconductor_face": "(000-1)", "contact": "TiCu2Al", "contact_structure": "relaxed from COD 1541231", "contact_space_group": "Fm-3m", "spin": "none, so any magnetic order is left out", "terminating_element": null, "segregated_element": null, "method": "Periodic cells of alternating semiconductor and contact, each with two interfaces and its own orientation of the contact, which takes the strain. The learned potential PET-MAD chose each cell's endings and arrangement. Our DFT code then relaxed all but the semiconductor's middle in r²SCAN (PAW, 480 eV). A barrier joins r²SCAN's Fermi level to the bulk's HSE06 band edges through the electrostatic potential in that middle, with spin–orbit coupling in the valence edge. It is the named face's, and the interface energy is the mean of that face's and the opposite one's. The interface energy is against the bulk semiconductor and the strained contact, whose strain energy is the learned potential's, at the chemical potentials given, which are in the middle of any range that is left free, and against the pure element for any added atoms. That with no reservoir has each cell at the potentials that favour it least, of those that the two crystals allow. A relaxation has settled once its forces are under 0.12 eV/Å and the next step promises under 0.03 eV, or once they are under 0.35 eV/Å and two steps have gained under 0.03 eV.", "check_against_measurements": {"summary": "This method failed its comparison with measurements on such contacts. Against 47 published barriers of cleanly laid contacts on III–V crystals, nearly all pure metals and two on an antimony-covered face, it was 0.30 eV off (root mean square), and 0.19 eV too low on average. The difference between two contacts on one crystal was 0.22 eV off, which is worse than the 0.17 eV of predicting none, though the difference between two semiconductors under one metal did beat that. These compounds, the ordered alloys and interface energies are unchecked. So these values are this method's, and aren't known to be a real contact's.", "properties": {}}, "notes": ["on this polar face the barrier is rough, as the potential's slope in the semiconductor's middle is followed in a straight line to the face", "every interface is clean and at 0 K; the search lets the outer 3 to 4 Å of each crystal mix, which for a reactive metal can take up most or all of the contact, as that may be only 11 Å thick", "the search is short and can miss the lowest arrangement, and the barriers have no image lowering or band bending", "the k-mesh is shifted to leave out the zone's centre, so states at a band's very edge aren't sampled; a negative barrier means that the Fermi level lies in the band, and its size is rough", "VASP supplied the band edges' small steps from the k-mesh to the true extrema, and the spin–orbit shift", "the search could add or remove outer atoms, so the element that meets the contact needn't be the one that usually ends this face", "the comparison with measurements above has no II–VI crystal; in a separate one, electron barriers on ZnS, ZnTe and CdTe were nearly 0.4 eV too low"], "caution": "Some of these results are doubtful; see the notes after them.", "electron_barrier_eV": 0.52, "hole_barrier_eV": 1.65, "hse06_band_gap_eV": 2.16, "interface_energy_J_per_m2": -0.06, "interface_energy_with_no_reservoir_J_per_m2": 1.3, "values_are": "means over the cells", "cells_without_a_result": 0, "barrier_standard_error_eV": 0.14, "barrier_standard_error_is": "from the 0.14 eV by which such a contact's cells usually scatter", "chemical_potentials_against_the_elements_eV": {"Cd": -0.81, "S": -0.81, "Ti": -0.46, "Cu": -0.23, "Al": -0.46}, "cells": [{"contact_face": "(111)", "contact_strains_percent": [-1.4, -1.4], "area_angstrom2": 45.2, "formula": "Al12Cd20Cu24S25Ti16", "electron_barrier_eV": 0.52, "hole_barrier_eV": 1.65, "interface_energy_J_per_m2": -0.06, "rough_electron_barrier_at_the_opposite_face_eV": -0.06, "k_mesh": [4, 4, 1], "largest_force_eV_per_angstrom": 0.117, "relaxation_settled": true, "thickest_mixed_layer_angstrom": 2.1, "contact_atoms": 52, "contact_atoms_over_3.6_angstrom_from_the_semiconductors": 33, "structure_from_the_learned_potential": {"lattice_angstrom": [[6.256, 3.612, 0.0], [-6.256, 3.612, 0.0], [-3.365, 0.439, 40.523]], "species": ["Cu", "Cu", "Al", "Al", "Al", "Cu", "Cu", "Cu", "Cu", "Ti", "Ti", "Ti", "Ti", "S", "S", "S", "S", "Cd", "Cd", "Cd", "S", "S", "S", "Cd", "Cd", "Cd", "S", "S", "S", "Cd", "Cd", "Cd", "S", "S", "S", "Cd", "Cd", "Cd", "S", "S", "S", "Cd", "Cd", "Cd", "S", "S", "S", "Cd", "Cd", "Cd", "S", "S", "S", "Cd", "Ti", "S", "S", "S", "Ti", "Ti", "Cd", "Cu", "Cu", "Cu", "Al", "Al", "Al", "Cu", "Cu", "Cu", "Ti", "Ti", "Ti", "Cu", "Cu", "Cu", "Al", "Al", "Al", "Cu", "Cu", "Cu", "Ti", "Ti", "Ti", "Cu", "Cu", "Cu", "Al", "Al", "Al", "Cu", "Cu", "Cu", "Ti", "Ti", "Ti"], "cartesian_positions_angstrom": [[-0.308, 3.696, -15.409], [3.866, 3.695, -15.356], [-2.411, 2.511, -14.876], [1.77, 2.469, -14.855], [-0.342, 6.08, -14.745], [-4.52, 3.671, -14.45], [1.92, 4.757, -13.995], [-0.374, 1.484, -13.976], [-2.422, 4.883, -13.901], [-0.134, 4.422, -12.482], [4.622, 3.422, -12.438], [-3.278, 2.708, -12.161], [1.552, 1.564, -12.154], [-0.84, 2.125, -11.725], [2.258, 3.953, -11.627], [-2.351, 4.86, -11.407], [0.616, 6.615, -11.276], [2.111, 3.646, -8.915], [0.017, 7.2, -8.814], [-2.089, 3.652, -8.83], [4.197, 4.836, -8.116], [2.081, 1.255, -8.081], [0.022, 4.777, -8.068], [-4.17, 4.816, -5.5], [-2.085, 1.204, -5.5], [0.0, 4.816, -5.5], [-2.085, 3.612, -4.666], [0.0, 0.0, -4.666], [2.085, 3.612, -4.666], [-2.085, 3.612, -2.112], [0.0, 0.0, -2.112], [2.085, 3.612, -2.112], [-4.17, 4.816, -1.277], [-2.085, 1.204, -1.277], [0.0, 4.816, -1.277], [-4.17, 4.816, 1.277], [-2.085, 1.204, 1.277], [0.0, 4.816, 1.277], [-2.085, 3.612, 2.112], [0.0, 0.0, 2.112], [2.085, 3.612, 2.112], [-2.085, 3.612, 4.666], [0.0, 0.0, 4.666], [2.085, 3.612, 4.666], [-4.17, 4.816, 5.5], [-2.085, 1.204, 5.5], [0.0, 4.816, 5.5], [4.334, 4.7, 8.018], [-0.033, 4.934, 8.031], [-4.273, 4.718, 8.068], [2.076, 3.618, 8.627], [-2.076, 3.552, 9.013], [0.018, 7.183, 9.078], [2.299, 4.45, 10.932], [-2.434, 3.439, 11.349], [2.584, 1.765, 11.7], [-0.3, 3.748, 12.359], [5.406, 3.806, 12.454], [0.774, 1.656, 13.283], [-1.844, 5.404, 13.305], [2.49, 5.447, 13.446], [0.373, 4.085, 14.576], [4.701, 4.136, 14.605], [-3.676, 4.119, 14.7], [2.556, 2.951, 15.339], [0.504, 6.511, 15.444], [-1.657, 2.907, 15.487], [0.466, 1.728, 15.937], [-1.614, 5.34, 15.997], [2.556, 5.308, 16.22], [4.693, 4.116, 17.11], [0.428, 4.098, 17.113], [-3.712, 4.164, 17.192], [-1.636, 2.893, 18.066], [0.48, 6.499, 18.04], [2.569, 2.986, 17.968], [-1.629, 5.32, 18.827], [0.496, 1.725, 18.825], [2.543, 5.333, 18.874], [4.641, 4.131, 19.651], [0.463, 4.13, 19.71], [-3.692, 4.105, 19.772], [-1.597, 2.889, 20.605], [0.435, 6.543, 20.589], [2.577, 2.936, 20.579], [-1.621, 5.28, 21.49], [0.522, 1.728, 21.488], [2.518, 5.363, 21.498], [4.637, 4.121, 22.294], [0.471, 4.122, 22.365], [-3.698, 4.125, 22.378], [-1.625, 2.988, 23.145], [0.529, 6.496, 23.127], [2.479, 2.871, 23.169], [-1.617, 5.477, 24.072], [0.366, 1.663, 24.059], [2.68, 5.237, 24.076]]}, "structure_relaxed_in_r2scan": {"lattice_angstrom": [[6.256, 3.612, 0.0], [-6.256, 3.612, 0.0], [-3.422, 0.4, 40.508]], "species": ["Cu", "Cu", "Al", "Al", "Al", "Cu", "Cu", "Cu", "Cu", "Ti", "Ti", "Ti", "Ti", "S", "S", "S", "S", "Cd", "Cd", "Cd", "S", "S", "S", "Cd", "Cd", "Cd", "S", "S", "S", "Cd", "Cd", "Cd", "S", "S", "S", "Cd", "Cd", "Cd", "S", "S", "S", "Cd", "Cd", "Cd", "S", "S", "S", "Cd", "Cd", "Cd", "S", "S", "S", "Cd", "Ti", "S", "S", "S", "Ti", "Ti", "Cd", "Cu", "Cu", "Cu", "Al", "Al", "Al", "Cu", "Cu", "Cu", "Ti", "Ti", "Ti", "Cu", "Cu", "Cu", "Al", "Al", "Al", "Cu", "Cu", "Cu", "Ti", "Ti", "Ti", "Cu", "Cu", "Cu", "Al", "Al", "Al", "Cu", "Cu", "Cu", "Ti", "Ti", "Ti"], "cartesian_positions_angstrom": [[-0.257, 3.768, -15.28], [3.896, 3.742, -15.454], [-2.352, 2.508, -14.782], [1.853, 2.539, -14.809], [-0.289, 6.175, -14.728], [-4.439, 3.724, -14.416], [1.971, 4.808, -13.903], [-0.262, 1.547, -13.958], [-2.355, 4.948, -13.89], [-0.092, 4.6, -12.403], [4.441, 3.645, -12.588], [-3.184, 2.832, -12.021], [1.581, 1.781, -12.122], [-0.796, 2.257, -11.748], [2.222, 4.119, -11.53], [-2.317, 5.047, -11.494], [0.624, 6.797, -11.281], [2.023, 3.526, -8.79], [-0.003, 7.057, -8.786], [-2.217, 3.405, -9.11], [4.155, 4.669, -8.06], [2.064, 1.115, -8.04], [-0.125, 4.624, -8.071], [-4.17, 4.816, -5.5], [-2.085, 1.204, -5.5], [0.0, 4.816, -5.5], [-2.085, 3.612, -4.666], [0.0, 0.0, -4.666], [2.085, 3.612, -4.666], [-2.085, 3.612, -2.112], [0.0, 0.0, -2.112], [2.085, 3.612, -2.112], [-4.17, 4.816, -1.277], [-2.085, 1.204, -1.277], [0.0, 4.816, -1.277], [-4.17, 4.816, 1.277], [-2.085, 1.204, 1.277], [0.0, 4.816, 1.277], [-2.085, 3.612, 2.112], [0.0, 0.0, 2.112], [2.085, 3.612, 2.112], [-2.085, 3.612, 4.666], [0.0, 0.0, 4.666], [2.085, 3.612, 4.666], [-4.17, 4.816, 5.5], [-2.085, 1.204, 5.5], [0.0, 4.816, 5.5], [4.323, 4.732, 8.029], [-0.07, 4.919, 8.045], [-4.254, 4.715, 8.089], [2.065, 3.626, 8.59], [-2.09, 3.541, 9.035], [0.01, 7.182, 9.059], [2.334, 4.471, 10.916], [-2.429, 3.44, 11.426], [2.612, 1.814, 11.652], [-0.287, 3.753, 12.359], [5.399, 3.829, 12.479], [0.851, 1.628, 13.246], [-1.847, 5.38, 13.321], [2.49, 5.44, 13.498], [0.358, 4.068, 14.593], [4.735, 4.136, 14.628], [-3.658, 4.115, 14.707], [2.568, 2.95, 15.348], [0.507, 6.497, 15.493], [-1.666, 2.895, 15.553], [0.473, 1.721, 15.898], [-1.614, 5.327, 16.014], [2.549, 5.301, 16.238], [4.701, 4.116, 17.155], [0.434, 4.069, 17.136], [-3.72, 4.149, 17.218], [-1.644, 2.893, 18.115], [0.482, 6.477, 18.059], [2.578, 2.974, 17.955], [-1.626, 5.321, 18.849], [0.494, 1.72, 18.855], [2.539, 5.322, 18.882], [4.624, 4.142, 19.709], [0.456, 4.151, 19.75], [-3.678, 4.091, 19.799], [-1.598, 2.898, 20.646], [0.441, 6.572, 20.609], [2.569, 2.919, 20.585], [-1.614, 5.294, 21.507], [0.521, 1.747, 21.515], [2.508, 5.347, 21.487], [4.634, 4.137, 22.331], [0.472, 4.14, 22.386], [-3.689, 4.12, 22.429], [-1.583, 3.013, 23.199], [0.529, 6.482, 23.175], [2.462, 2.898, 23.171], [-1.646, 5.531, 24.114], [0.377, 1.631, 24.079], [2.71, 5.263, 24.099]]}}], "notes_on_the_results": {"notes": ["in cell 1 the two interfaces together are rich in the semiconductor's anions, as the search could choose among a face's endings and add atoms; a real contact with fewer to draw on could have another barrier", "in its cell the two crystals have mixed, so the interface isn't abrupt: the barrier there is that of the mixed layer found, and not of the contact's own crystal and face, and the interface energy includes the heat of that reaction, as far as this thin cell and short search let it go", "the search could add or remove atoms at the chemical potentials given, as if from a reservoir, and the interface energy includes what that gained; had the two crystals been their only source, with pure elements left over, the same cells would give 1.30 J/m², or less if those elements reacted in turn", "the calculated gap is 0.2 to 0.4 eV narrower than the measured one"]}, "run_times": ["structure search with the learned potential PET-MAD (97 atoms): 483 s on 16 vCPUs (AMD EPYC).", "r²SCAN relaxation in our DFT code (97 atoms): 194 s on 16 vCPUs (AMD EPYC).", "r²SCAN single point in our DFT code (97 atoms): 321 s on 16 vCPUs (AMD EPYC)."]}